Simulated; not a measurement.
{"formula": "ZrPtAl5", "space_group": "P4/mmm", "property": "relaxed structure and formation energy", "method": {"name": "r²SCAN", "program": "dft", "known_error": "On alloys and other crystals with few anions or none in our tests, it missed measured formation enthalpies by 0.05 eV per atom and volumes by 1.5% on average. Its competing phases and elements may have used any of our builds. Put on one zero, their energies agreed within 0.13 meV per atom in nine of ten, but about one magnetic run in fifty ended in another state."}, "notes": ["A learned potential took the relaxation's first steps, and DFT finished it. No distortion of lower symmetry was looked for, except any that an order of spins or orbitals brings, so the crystal may be unstable against one.", "The values with spin–orbit coupling rest on a further run, with no atom moved. All the others leave it out.", "The hull is built from a list of measured and predicted phases of these elements, in the same method. Most of those were relaxed by a learned potential and then loosely by DFT, which in a few left the potential's cell as it was.", "In our tests the cohesive energies of 22 transition metals missed by 0.4 eV per atom on average, and a compound carries its elements' errors in proportion.", "The states at the Fermi level are averaged over about 0.1 eV.", "A label such as Al1 counts that element's sites, in the structure's order.", "The formation energy is relative to ω-Zr (lower in r²SCAN than its usual form), fcc Pt and fcc Al.", "Our list of phases has no other structure of this formula, so none was compared."], "values": {"formation_energy_eV_per_atom": -0.663, "energy_above_hull_meV_per_atom": 51, "cohesive_energy_eV_per_atom": 4.85, "band_gap_eV": 0.0, "states_at_fermi_level_per_eV_per_atom": 0.31, "unenhanced_sommerfeld_coefficient_mJ_per_K2_per_mol_of_atoms": 0.72, "density_g_per_cm3": 5.82, "volume_Å3_per_atom": 17.16, "magnetic_order": "none", "formation_energy_with_spin_orbit_eV_per_atom": -0.66, "band_gap_with_spin_orbit_eV": 0.0, "states_at_fermi_level_with_spin_orbit_per_eV_per_atom": 0.3, "dimensions_of_bonding": 3, "is_polar": false, "nearest_neighbours_Å": {"Pt–Al": 2.53, "Al–Al": 2.81, "Zr–Al": 2.89}, "neighbours": {"Zr": "12 Al (8 at 2.89 and 4 at 2.98 Å) and 2 Pt at 3.38 Å", "Pt": "8 Al at 2.53 Å and 2 Zr at 3.38 Å", "Al1": "8 Al at 2.89 Å and 4 Zr at 2.98 Å [cuboctahedron]", "Al2": "2 Pt at 2.53 Å (113° apart), 7 Al (1 at 2.81, 2 at 2.89 and 4 at 2.98 Å) and 2 Zr at 2.89 Å"}, "lowest_mixture_of_other_formulas": [{"formula": "ZrAl3", "space_group": "I4/mmm", "share_of_atoms": 0.571, "formation_energy_eV_per_atom": -0.525, "structure_is_from": "the Materials Project"}, {"formula": "PtAl2", "space_group": "Fm-3m", "share_of_atoms": 0.429, "formation_energy_eV_per_atom": -0.966, "structure_is_from": "the Materials Project"}], "energy_above_that_mixture_meV_per_atom": 51}, "structure": {"cell": {"a": 4.214, "c": 6.766}, "sites": [["Zr", "1a", 0, 0, 0], ["Pt", "1b", 0, 0, 0.5], ["Al", "1c", 0.5, 0.5, 0], ["Al", "4i", 0, 0.5, 0.2925]], "relaxed_in": "r²SCAN", "before_relaxation": {"source": "a calculated one from the Alexandria database", "space_group": "P4/mmm", "cell": {"a": 4.249, "c": 6.76}, "sites": [["Zr", "1a", 0, 0, 0], ["Pt", "1b", 0, 0, 0.5], ["Al", "1c", 0.5, 0.5, 0], ["Al", "4i", 0, 0.5, 0.2913]]}}, "notes_on_the_results": {"notes": ["No lower state came from starting with parallel or opposed spins."]}, "run_times": {"relaxation_and_ground_state": ["The learned potential PET-MAD, first guess at the structure, which DFT may not use (7 atoms): 13 s on 4 vCPUs (AMD EPYC).", "r²SCAN single point, 9 runs: from 7 s (7 atoms, 294 k-points, light settings) to 27 s (14 atoms, 144 k-points, spin-polarised, light settings) on 4 vCPUs (Intel Xeon), summing to 2.2 min.", "r²SCAN single point (14 atoms, 144 k-points, spin-polarised, light settings): 15 s on 16 vCPUs (Intel Xeon).", "r²SCAN relaxation (7 atoms, 300 k-points, 4 steps): 13 s on 4 vCPUs (Intel Xeon).", "r²SCAN single point with band energies (7 atoms, 384 k-points, bands at 186 k-points): 16 s on 4 vCPUs (Intel Xeon).", "r²SCAN single point with density of states (7 atoms, 245 k-points, 1,960-point k-mesh for the density of states): 14 s on 4 vCPUs (Intel Xeon).", "r²SCAN+SOC single point with density of states (7 atoms, 245 k-points, 1,960-point k-mesh for the density of states): 15 s on 16 vCPUs (Intel Xeon).", "Together these used 21 vCPU-minutes."]}}